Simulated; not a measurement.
{"formula": "Hf3GeO8", "space_group": "I-42m", "property": "electric field gradients and quadrupole couplings", "method": {"name": "r²SCAN", "program": "dft", "known_error": "In our tests on 74 crystals, 83 quadrupole couplings of various elements lay typically 10% from the measured ones, and within 25% four times in five, though small ones can be far off."}, "notes": ["The gradients are for atoms at rest. Vzz is the tensor's principal value of largest size. A coupling is the size of eQVzz/h, for the isotope's tabulated quadrupole moment Q (Stone, IAEA, INDC(NDS)-0833, 2021). A site's number counts its element's sites in the structure's order.", "Spin–orbit coupling is left out, which can move the gradients at and beside Hf. In our tests it moved some heavy elements' by next to nothing, and Bi's in Bi₂Se₃ by over half.", "The remaining notes are on the crystal's structure and ground state.", "The gap in r²SCAN is typically 20 to 30% too narrow, by our tests."], "structure": {"cell": {"a": 4.984, "c": 10.441}, "sites": [["Hf", "2a", 0, 0, 0], ["Hf", "4d", 0, 0.5, 0.25], ["Ge", "2b", 0, 0, 0.5], ["O", "8i", 0.1966, 0.1966, 0.1599], ["O", "8i", 0.2148, 0.2148, 0.4113]], "relaxed_in": "r²SCAN", "starting_structure": "a calculated one from the Materials Project"}, "values": {"sites": {"Hf1": {"Vzz_1e21_V_per_m2": -17.5, "asymmetry": 0.0, "isotope": "177Hf", "quadrupole_coupling_size_MHz": 1422, "highest_NQR_line_MHz": 305}, "Hf2": {"Vzz_1e21_V_per_m2": 25.1, "asymmetry": 0.0, "isotope": "177Hf", "quadrupole_coupling_size_MHz": 2046, "highest_NQR_line_MHz": 438}, "Ge": {"Vzz_1e21_V_per_m2": 5.27, "asymmetry": 0.0, "isotope": "73Ge", "quadrupole_coupling_size_MHz": 25.0, "highest_NQR_line_MHz": 4.16}, "O1": {"Vzz_1e21_V_per_m2": -2.53, "asymmetry": 0.51, "Vzz_axis": "at 79° to its shortest bond (to Hf)", "isotope": "17O", "quadrupole_coupling_size_MHz": 1.57, "highest_NQR_line_MHz": 0.45}, "O2": {"Vzz_1e21_V_per_m2": 7.91, "asymmetry": 0.02, "Vzz_axis": "towards a neighbouring Ge", "isotope": "17O", "quadrupole_coupling_size_MHz": 4.9, "highest_NQR_line_MHz": 1.47}}}, "ground_state": {"method": "r²SCAN", "program": "dft", "energy_above_hull_meV_per_atom": 12, "magnetic_order": "none"}, "notes_on_the_results": {"notes": ["By Löwdin's projections, O1's p orbital along the axis of Vzz holds 1.71 electrons, and the two across it 1.64 each on average; O2's p orbital along the axis of Vzz holds 1.55 electrons, and the two across it 1.75 each on average. These counts move charge from anions to cations, so they compare only between sites with like neighbours, and to about 0.03 electron. So small an imbalance says little about the gradient."]}, "run_times": {"this_property": ["r²SCAN single point with electric field gradients (12 atoms, 288 k-points): 20 s on 4 vCPUs (AMD EPYC).", "r²SCAN single point (12 atoms, 288 k-points): 28 s on 4 vCPUs (AMD EPYC).", "Together these used 3.2 vCPU-minutes."]}}